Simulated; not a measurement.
{"formula": "BaDy2Se4", "space_group": "Pnma", "property": "Bader charges", "method": {"name": "r²SCAN+rVV10, with Bader's analysis of the density", "program": "our DFT code", "known_error": "In our tests on ten compounds of lanthanides with 4f in the core, our DFT code's charge on the lanthanide was 0.03 to 0.08 e higher than VASP's, and no other element's differed by more."}, "notes": ["A Bader charge is not an oxidation state: in a salt it's usually smaller, and in an alloy it also counts how the atoms share the space.", "Our own script averages the atoms' charges, and gives any maximum of the density on a bond between two like atoms of a non-metal or metalloid to those atoms.", "The remaining notes are on the crystal's structure and ground state.", "Dy is calculated as trivalent, with its 4f electrons held in the core, so their moment and levels are left out. Its PAW file is pslibrary's, regenerated with an added f projector that was set by agreement with VASP.", "The gap in r²SCAN+rVV10 is typically 20 to 30% too narrow, by our tests."], "structure": {"cell": {"a": 12.709, "b": 4.171, "c": 15.066}, "sites": [["Ba", "4c", 0.2408, 0.25, 0.1645], ["Dy", "4c", 0.065, 0.25, 0.3916], ["Dy", "4c", 0.0793, 0.25, 0.9002], ["Se", "4c", 0.0851, 0.25, 0.5774], ["Se", "4c", 0.2934, 0.25, 0.837], ["Se", "4c", 0.3735, 0.25, 0.5251], ["Se", "4c", 0.4762, 0.25, 0.2831]], "relaxed_in": "r²SCAN+rVV10", "starting_structure": "a calculated one from the Materials Project"}, "values": {"mean_charges_e": {"Ba": 1.45, "Dy": 1.9, "Se": -1.31}, "mean_basin_volumes_Å3": {"Ba": 26.6, "Dy": 16.5, "Se": 35.0}}, "ground_state": {"method": "r²SCAN+rVV10", "program": "our DFT code", "energy_above_hull_meV_per_atom": 0, "magnetic_order_without_4f_moments": "none"}, "run_times": {"this_property": ["Our DFT code, r²SCAN+rVV10 single point with Bader charges (28 atoms, 60 k-points): 42 s on 16 vCPUs (AMD EPYC)."]}}